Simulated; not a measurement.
{"formula": "YZnPO", "space_group": "R-3m", "property": "large polarons", "method": {"name": "r²SCAN, by Fröhlich's model and Feynman's solution of it, from the band masses, the Born charges and the vibrations at Γ", "program": "dft", "known_error": "In our tests on six simple semiconductors and halides, the electrons' coupling lay within 20% of the value that follows from measurements in five (listed by Devreese, arXiv:cond-mat/0004497) and was half of it in CuCl (whose measured phonon we took from memory), and holes, edges of d or f bands and compounds of Pb, Bi or Po weren't tested."}, "notes": ["Masses are in electron masses, at the polar phonons' energy from each band edge, and α is the Fröhlich coupling. The model leaves out short-range forces, which can trap a carrier whatever its α.", "Here k is in the reciprocal vectors of the cell that is given.", "The remaining notes are on the crystal's structure and ground state.", "The gap in r²SCAN is typically 20 to 30% too narrow, by our tests."], "caution": "The crystal's structure or ground state is in some doubt; see the notes after the results.", "values": {"electron_frohlich_coupling": null, "electron_polaron_binding_meV": null, "electron_polaron_mass_m_e": null, "hole_frohlich_coupling": 0.954, "hole_polaron_binding_meV": 50, "hole_polaron_mass_m_e": 0.57, "mean_longitudinal_polar_phonon_meV": 50}, "structure": {"cell": {"a": 3.875, "c": 30.299}, "sites": [["Y", "6c", 0, 0, 0.1203], ["Zn", "6c", 0, 0, 0.3037], ["P", "6c", 0, 0, 0.3877], ["O", "6c", 0, 0, 0.1945]], "relaxed_in": "r²SCAN", "starting_structure": "a calculated one from the Materials Project"}, "ground_state": {"method": "r²SCAN", "program": "dft", "energy_above_hull_meV_per_atom": 0, "magnetic_order": "none"}, "notes_on_the_results": {"notes": ["ε∞ is 7.65 and ε₀ is 17.7, and 1/ε∞ − 1/ε₀, as a mean over directions, is 0.0742. The longitudinal polar modes that screen most lie between 39 and 69 meV.", "Electrons, at a point near k = (0.31, 0.3, 0.03): the conductivity mass is 0.79, and α uses ⟨√m⟩² = 0.83. Summed over the polar modes, α is 1.13, and with a mean phonon of 51 meV the length √(ħ/2mω) is 9.5 Å. The polaron is bound by 58.2 meV, and its mass is 0.98. None of these numbers for the electrons counts as a value, since in r²SCAN another valley at Γ, or a flat stretch of the band, lies within 0.05 eV of their edge, and the model leaves that out.", "Holes, at the zone-boundary point k = (0, 0, 1.5): the conductivity mass is 0.47, and α uses ⟨√m⟩² = 0.57, over 2 bands. Summed over the polar modes, α is 0.95, and with a mean phonon of 51 meV the length √(ħ/2mω) is 11.4 Å. The polaron is bound by 49.5 meV, and its mass is 0.57. With the band's anisotropy, the coupling is taken to add to the polaron's mass as α = 1.12 would in a round band. By direction and band, the masses run from about 0.17 to 2.9 or more, so one mass stands for them only roughly.", "The remaining notes are on the crystal's structure and ground state.", "Learned potentials relaxed some other structures of this formula and put them higher, and DFT didn't calculate them, so one may still be lower."]}, "run_times": {"this_property": ["r²SCAN DFPT Γ-point phonons, permittivity and Born charges with their ground state (8 atoms, 121 k-points, further k-points of its own for the field's response): 25 s on 16 vCPUs (AMD EPYC).", "r²SCAN single point with band energies (8 atoms, 100 k-points, bands at 393 k-points): 12 s on 16 vCPUs (AMD EPYC).", "r²SCAN single point with band energies, 5 runs (8 atoms, 100 k-points): from 5 s (bands at 1 k-point) to 9 s (bands at 56 k-points) on 4 vCPUs (AMD EPYC), summing to 30 s.", "Together these used 12 vCPU-minutes."]}}